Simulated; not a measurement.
{"material": "amorphous Si₉₄Al₆ oxynitride with 88% N", "family": "silicate glasses and oxynitrides", "design": {"base": "Si", "second": "Al", "second_percent": 6, "third": null, "third_percent": 0, "fourth": null, "fourth_percent": 0, "nitrogen": 88}, "nominal_atomic_percent": {"Al": 2.53, "N": 50.84, "O": 6.93, "Si": 39.7}, "method": "One cell of this glass, which learned potentials quenched from the melt and DFT then relaxed. One cell's values scatter about the glass's. Springs kept the hot anions from pairing. So fast a quench leaves more disorder than a real glass has, and the composition may really crystallise or unmix. VASP then calculated the cells in r²SCAN+rVV10 at one k-point, without spin. A cell counts as relaxed if no force is over 0.15 eV/Å. A learned potential proposes how the ions follow a strain or a field, and directions in which it slides are pinned. That can leave one cell's modulus a fifth too high. The moduli are Voigt's averages, an upper bound. Neighbours are counted within 1.32 times the cation's usual distance to its three nearest anions, and their means are over the cations. The mean bond length averages each kind of bond's median. The formation energy is from the elements' crystals and molecules, whose runs had their own cutoff and k-meshes, with no correction. The electrons' responses are plain r²SCAN's. The spectrum is of independent electrons on a finer mesh, with the empty bands raised by HSE06's shift. Tauc's line is fitted where α is 30,000 to 200,000 per cm, and no gap is given where it ends well below the cells' lowest transitions. The index is at 633 nm, from ε∞ in a finite field, with that spectrum's dispersion.", "check_against_measurements": {"summary": "Against measurements on dense films and bulk glasses of oxides and oxynitrides, this method's mean error, and its root-mean-square error in a change, were: density 1% low and 5% (45 cases); Young's modulus 18% low and 21% (29 cases); index 1% high and 3% (34 cases); dielectric constant κ 3% low and 37% (76 cases); Tauc gap 13% low and 23% (31 cases, and 1 with no value). Over amorphous materials of all sorts, they were 1% high and 2% for 50 bond lengths, and 1% high and 13% for 53 coordination numbers. No formation energy or thermal conductivity was compared.", "properties": {"density": {"bar": "met", "least_change_taken_as_resolved": "12%"}, "Young's modulus": {"bar": "missed, with an error in a change of 21% (23% among films), against a bar of 11% and 64% for predicting no change", "least_change_taken_as_resolved": "26%"}, "refractive index": {"bar": "missed, with an error in a change of 4.1% among films, against a bar of 3.5% and 19% for predicting no change", "least_change_taken_as_resolved": "7%"}, "dielectric constant κ": {"bar": "missed, with an error in a change of 37% (45% among films), against a bar of 15% and 90% for predicting no change", "least_change_taken_as_resolved": "57%"}, "Tauc gap": {"bar": "missed, with an error in a change of 23%, against a bar of 9% and 39% for predicting no change", "least_change_taken_as_resolved": "26%"}, "mean bond length": {"bar": "missed, with an error in a change of 2.7% among films, against a bar of 2% and 22% for predicting no change", "least_change_taken_as_resolved": "4%"}, "mean coordination number": {"bar": "missed, with an error in a change of 13% (15% among films), against a bar of 10% and 69% for predicting no change", "least_change_taken_as_resolved": "17%"}}}, "atoms_in_the_cell": {"Al": 2, "N": 52, "O": 7, "Si": 41}, "density_g_per_cm3": 2.879, "youngs_modulus_gpa": 219.492, "mean_coordination": 4.023, "mean_bond_length_angstrom": 1.737, "formation_energy_ev_per_atom": -1.274, "static_dielectric_constant": 7.384, "refractive_index": 1.944, "tauc_gap_ev": 4.788, "bulk_modulus_gpa": 137.372, "shear_modulus_gpa": 88.956, "electronic_dielectric_constant": 3.682, "hse06_gap_between_levels_at_gamma_ev": 4.432, "failures": [], "structure_from_the_learned_potential": {"cubic_cell_side_angstrom": 10.581, "positions_angstrom": {"Al": [[8.541, 2.642, 3.46], [7.824, 6.111, 9.192]], "N": [[4.79, 2.332, 5.658], [8.585, 6.674, 3.323], [1.666, 5.709, 9.888], [0.116, 3.724, 0.893], [8.54, 5.745, 5.813], [10.221, 8.383, 5.759], [10.501, 1.437, 10.085], [4.163, 3.006, 2.964], [1.939, 6.485, 5.0], [9.547, 1.58, 2.276], [2.203, 7.838, 1.016], [2.965, 3.526, 0.398], [7.553, 5.853, 0.473], [8.473, 0.348, 5.635], [3.91, 3.008, 8.289], [1.095, 3.327, 8.994], [7.668, 8.246, 1.865], [3.822, 9.794, 1.188], [2.393, 8.84, 4.882], [6.583, 1.932, 7.849], [9.89, 9.682, 8.507], [5.742, 10.318, 4.816], [5.225, 9.856, 9.459], [1.402, 1.78, 7.208], [9.466, 4.25, 3.39], [10.312, 6.309, 1.485], [6.499, 4.905, 4.121], [8.066, 2.511, 10.57], [7.655, 8.328, 5.14], [4.945, 4.979, 1.799], [6.687, 0.162, 1.098], [5.209, 1.897, 0.144], [0.589, 0.389, 4.878], [3.841, 4.658, 4.939], [1.305, 10.268, 2.329], [5.334, 4.676, 9.761], [5.111, 7.392, 0.39], [9.368, 9.574, 3.488], [8.021, 3.107, 5.616], [8.076, 4.453, 8.344], [6.248, 6.928, 8.586], [1.9, 3.198, 4.915], [7.587, 8.706, 9.879], [1.384, 9.762, 9.931], [9.503, 9.912, 0.81], [5.844, 4.717, 6.856], [9.155, 2.002, 7.942], [1.466, 7.613, 7.629], [6.934, 2.754, 2.482], [3.016, 0.886, 4.705], [1.938, 4.787, 7.115], [7.046, 9.743, 7.431]], "O": [[4.474, 0.235, 7.138], [3.758, 6.299, 8.129], [8.634, 7.494, 7.744], [3.982, 7.559, 2.966], [10.535, 7.578, 9.874], [4.736, 7.006, 5.318], [1.871, 4.822, 2.445]], "Si": [[9.806, 9.993, 5.076], [1.429, 4.068, 10.413], [8.303, 9.026, 8.382], [9.705, 2.344, 0.725], [5.78, 0.116, 8.077], [1.943, 10.263, 4.0], [4.558, 0.614, 5.511], [10.359, 10.389, 10.03], [3.62, 2.952, 4.55], [1.559, 1.63, 5.531], [0.668, 8.59, 8.802], [8.195, 1.739, 6.564], [2.147, 6.091, 8.244], [3.355, 4.151, 1.948], [5.234, 2.96, 7.14], [5.212, 5.649, 8.33], [5.731, 3.871, 2.897], [3.884, 8.021, 1.408], [0.941, 6.854, 0.391], [5.274, 5.442, 5.234], [5.069, 0.129, 0.387], [6.783, 1.899, 1.0], [10.11, 10.537, 2.297], [8.789, 7.415, 6.076], [7.763, 4.484, 6.652], [7.841, 9.515, 0.793], [7.949, 2.817, 8.902], [4.351, 3.234, 9.996], [2.24, 3.225, 7.791], [0.191, 2.017, 8.481], [5.785, 5.752, 0.527], [1.28, 7.85, 5.863], [7.044, 9.831, 5.665], [8.206, 8.31, 3.48], [5.906, 8.223, 9.656], [3.362, 7.443, 4.46], [2.105, 9.575, 0.915], [8.293, 5.287, 4.147], [0.115, 4.771, 2.253], [8.549, 6.709, 1.602], [2.242, 4.864, 5.451]]}}, "structure_relaxed_by_dft": {"cubic_cell_side_angstrom": 10.567, "positions_angstrom": {"Al": [[8.531, 2.65, 3.474], [7.851, 6.136, 9.149]], "N": [[4.791, 2.322, 5.646], [8.561, 6.663, 3.314], [1.657, 5.701, 9.871], [0.119, 3.722, 0.903], [8.537, 5.732, 5.802], [10.212, 8.362, 5.749], [10.475, 1.435, 10.08], [4.161, 3.006, 2.957], [1.932, 6.473, 4.989], [9.525, 1.583, 2.287], [2.2, 7.826, 1.012], [2.966, 3.524, 0.399], [7.557, 5.858, 0.447], [8.458, 0.328, 5.643], [3.902, 3.012, 8.269], [1.105, 3.304, 8.998], [7.641, 8.236, 1.865], [3.815, 9.781, 1.19], [2.393, 8.826, 4.868], [6.567, 1.928, 7.836], [9.875, 9.672, 8.498], [5.733, 10.288, 4.796], [5.215, 9.857, 9.451], [1.388, 1.776, 7.192], [9.465, 4.253, 3.392], [10.302, 6.307, 1.493], [6.487, 4.901, 4.124], [8.051, 2.507, 10.556], [7.647, 8.303, 5.141], [4.948, 4.979, 1.786], [6.676, 0.17, 1.097], [5.203, 1.903, 0.141], [0.585, 0.379, 4.869], [3.834, 4.644, 4.949], [1.297, 10.261, 2.325], [5.324, 4.673, 9.743], [5.105, 7.386, 0.384], [9.341, 9.559, 3.485], [8.038, 3.089, 5.593], [8.082, 4.452, 8.33], [6.238, 6.922, 8.572], [1.895, 3.191, 4.911], [7.574, 8.702, 9.867], [1.384, 9.753, 9.914], [9.49, 9.893, 0.818], [5.844, 4.704, 6.844], [9.143, 1.996, 7.935], [1.467, 7.606, 7.615], [6.931, 2.765, 2.482], [3.011, 0.885, 4.692], [1.902, 4.777, 7.108], [7.019, 9.713, 7.424]], "O": [[4.456, 0.214, 7.114], [3.749, 6.271, 8.101], [8.624, 7.468, 7.748], [3.981, 7.531, 2.961], [10.514, 7.56, 9.855], [4.724, 6.995, 5.328], [1.879, 4.827, 2.435]], "Si": [[9.788, 9.968, 5.071], [1.43, 4.061, 10.407], [8.286, 9.019, 8.371], [9.686, 2.347, 0.733], [5.763, 0.117, 8.061], [1.939, 10.246, 3.984], [4.554, 0.608, 5.491], [10.345, 10.376, 10.027], [3.614, 2.94, 4.54], [1.554, 1.62, 5.52], [0.665, 8.58, 8.789], [8.204, 1.729, 6.548], [2.135, 6.08, 8.23], [3.362, 4.148, 1.939], [5.225, 2.959, 7.127], [5.211, 5.64, 8.312], [5.725, 3.876, 2.892], [3.881, 8.009, 1.405], [0.938, 6.843, 0.391], [5.265, 5.434, 5.237], [5.06, 0.14, 0.394], [6.772, 1.905, 1.006], [10.088, 10.53, 2.303], [8.786, 7.394, 6.07], [7.772, 4.468, 6.639], [7.827, 9.504, 0.799], [7.937, 2.819, 8.89], [4.346, 3.236, 9.977], [2.231, 3.217, 7.776], [0.192, 2.01, 8.478], [5.788, 5.749, 0.512], [1.285, 7.84, 5.852], [7.026, 9.801, 5.66], [8.18, 8.296, 3.475], [5.89, 8.219, 9.633], [3.359, 7.43, 4.453], [2.1, 9.564, 0.916], [8.28, 5.281, 4.138], [0.119, 4.775, 2.257], [8.537, 6.705, 1.589], [2.231, 4.855, 5.45]]}}, "run_times": ["melt and quench on the learned potential PET-MAD-S 1.6 (with VASP's single points, to correct its pressure), 6 runs (97 to 104 atoms): 4,388 to 7,732 s each on 4 vCPUs (AMD EPYC, Intel Xeon).", "r²SCAN+rVV10 relaxation in VASP, 6 runs (97 to 104 atoms): 171 to 304 s each on 16 vCPUs (AMD EPYC, Intel Xeon).", "r²SCAN response to a field in VASP, 4 runs (97 to 104 atoms): 530 to 992 s each on 16 vCPUs (AMD EPYC, Intel Xeon).", "r²SCAN+rVV10 force constants in VASP, 4 runs (97 to 104 atoms): 451 to 719 s each on 16 vCPUs (AMD EPYC, Intel Xeon).", "r²SCAN+rVV10 elastic constants in VASP, 6 runs (97 to 104 atoms): 397 to 740 s each on 16 vCPUs (AMD EPYC, Intel Xeon).", "HSE06 levels in VASP, 4 runs (97 to 104 atoms): 68 to 169 s each on 16 vCPUs (AMD EPYC, Intel Xeon).", "r²SCAN optical spectrum in VASP, 4 runs (97 to 104 atoms): 245 to 1,041 s each on 16 vCPUs (AMD EPYC)."]}